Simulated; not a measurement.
{"formula": "NbV5Sn2", "space_group": "P-4m2", "property": "relaxed structure and formation energy", "method": {"name": "r²SCAN", "program": "dft", "known_error": "On magnetic metals in our tests, it missed measured formation enthalpies by 0.08 eV per atom and volumes by 2% on average. Its competing phases and elements may have used any of our builds. Put on one zero, their energies agreed within 0.13 meV per atom in nine of ten, but about one magnetic run in fifty ended in another state."}, "notes": ["A learned potential took the relaxation's first steps, and DFT finished it. No distortion of lower symmetry was looked for, except any that an order of spins or orbitals brings, so the crystal may be unstable against one.", "The values with spin–orbit coupling rest on a further run, with no atom moved and the spins started along c. All the others leave it out.", "The hull is built from a list of measured and predicted phases of these elements, in the same method. Most of those were relaxed by a learned potential and then loosely by DFT, which in a few left the potential's cell as it was.", "In our tests the cohesive energies of 22 transition metals missed by 0.4 eV per atom on average, and a compound carries its elements' errors in proportion.", "The states at the Fermi level are averaged over about 0.1 eV.", "A label such as V1 counts that element's sites, in the structure's order.", "The formation energy is relative to bcc Nb, bcc V and grey Sn.", "Our list of phases has no other structure of this formula, so none was compared.", "r²SCAN puts grey tin, the reference for Sn, about 0.1 eV per atom too far below white tin, the metal (against the real difference in Mehl et al., arXiv:2010.07168). So a metal's formation energy can be about 0.1 eV too high for each Sn atom, as our fit to measured intermetallics also finds, with a wide scatter. That changes its energy above the hull only where elemental Sn is a competing phase.", "r²SCAN can give a metal moments that are too large, or that the real one lacks, and can choose the wrong order."], "caution": "Some of these results are doubtful; see the notes after them.", "values": {"formation_energy_eV_per_atom": -0.123, "energy_above_hull_meV_per_atom": 37, "cohesive_energy_eV_per_atom": 4.66, "band_gap_eV": 0.0, "states_at_fermi_level_per_eV_per_atom": 0.79, "unenhanced_sommerfeld_coefficient_mJ_per_K2_per_mol_of_atoms": 1.87, "density_g_per_cm3": 7.5, "volume_Å3_per_atom": 16.19, "magnetic_order": "antiferromagnetic", "kind_of_order_is_decided_in_this_method": false, "net_moment_μB_per_formula_unit": 0.0, "formation_energy_with_spin_orbit_eV_per_atom": -0.123, "band_gap_with_spin_orbit_eV": 0.0, "states_at_fermi_level_with_spin_orbit_per_eV_per_atom": 0.8, "dimensions_of_bonding": 3, "is_polar": false, "nearest_neighbours_Å": {"V–V": 2.5, "Nb–V": 2.54, "V–Sn": 2.79}, "neighbours": {"Nb": "10 V (2 at 2.54 and 8 at 3.06 Å, the nearest two 180° apart) and 4 Sn at 2.86 Å", "V1": "2 Nb at 2.54 Å, 4 Sn at 2.79 Å and 8 V at 3.12 Å", "V2": "8 V (2 at 2.50 to 2.55 and 6 at 3.01 to 3.22 Å), 4 Sn (1 at 2.82, 2 at 2.83 and 1 at 2.85 Å) and 2 Nb at 3.06 Å", "Sn": "10 V at 2.79 to 2.85 Å and 2 Nb at 2.86 Å [icosahedron]"}, "lowest_mixture_of_other_formulas": [{"formula": "V3Sn", "space_group": "Pm-3n", "share_of_atoms": 0.833, "formation_energy_eV_per_atom": -0.147, "structure_is_from": "the Materials Project"}, {"formula": "Nb3Sn", "space_group": "Pm-3n", "share_of_atoms": 0.167, "formation_energy_eV_per_atom": -0.226, "structure_is_from": "the Materials Project"}], "energy_above_that_mixture_meV_per_atom": 37}, "structure": {"cell": {"a": 5.049, "c": 5.081}, "sites": [["Nb", "1a", 0, 0, 0], ["V", "1d", 0, 0, 0.5], ["V", "4k", 0.2478, 0.5, 0.2374], ["Sn", "2g", 0, 0.5, 0.7344]], "relaxed_in": "r²SCAN", "before_relaxation": {"source": "a calculated one from the Open Quantum Materials Database", "space_group": "P-4m2", "cell": {"a": 5.052, "c": 4.947}, "sites": [["Nb", "1a", 0, 0, 0], ["V", "1d", 0, 0, 0.5], ["V", "4k", 0.2657, 0.5, 0.2348], ["Sn", "2g", 0, 0.5, 0.7294]]}}, "notes_on_the_results": {"notes": ["The magnetic order is undecided, since the lowest states are too close to rank with confidence.", "In its magnetic order, a distortion strains the crystal by up to 0.4% and shifts atoms by up to 0.06 Å, which is averaged out in the structure that is given."]}, "run_times": {"relaxation_and_ground_state": ["The learned potential PET-OMat, first guess at the structure, which DFT may not use (8 atoms): 10 s on 4 vCPUs (AMD EPYC).", "r²SCAN single point, 15 runs (8 atoms): from 9 s (360 k-points, light settings) to 46 s (360 k-points, spin-polarised, light settings) on 4 vCPUs (AMD EPYC), summing to 5.9 min.", "r²SCAN single point, 17 runs (spin-polarised): from 11 s (8 atoms, 360 k-points, light settings) to 78 s (16 atoms, 350 k-points) on 16 vCPUs (AMD EPYC), summing to 8.9 min.", "r²SCAN relaxation, 5 runs (spin-polarised): from 19 s (8 atoms, 288 k-points, 6 steps) to 87 s (16 atoms, 144 k-points, 7 steps) on 16 vCPUs (AMD EPYC), summing to 3.4 min.", "r²SCAN single point with band energies (16 atoms, 350 k-points, bands at 264 k-points, spin-polarised): 1.9 min on 16 vCPUs (AMD EPYC).", "r²SCAN single point with density of states (16 atoms, 64 k-points, 512-point k-mesh for the density of states, spin-polarised): 42 s on 16 vCPUs (AMD EPYC).", "r²SCAN+SOC single point with density of states (16 atoms, 64 k-points, 512-point k-mesh for the density of states): 3.1 min on 16 vCPUs (AMD EPYC).", "Together these used 5.2 vCPU-hours."]}}